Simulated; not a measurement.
{"formula": "Rb2AgNbS4", "space_group": "Fddd", "property": "point defect", "of": {"defect": "Nb on Ag's site"}, "method": {"name": "HSE06 supercell at one k-point, with the atoms held where r²SCAN+rVV10 left them after a search in PBEsol, and corrected for its size", "program": "VASP 6.6.1, with our DFT code for the band gap and the permittivities, and pydefect 0.10.1 for the correction"}, "notes": ["Charges from +4 to −2 were calculated, in a supercell of 48 atoms whose images lie 11.1 Å apart. There, at one mean-value k-point, away from Γ, VASP relaxed 21 defect structures with PBEsol, and then, with r²SCAN+rVV10, the best at each charge that the defect held. A relaxation stops, often at its first step in the second functional, once it is predicted to gain under 4 meV more in the first or 8 meV in the second, and that gain is counted. One that runs out of steps may have up to 50 meV left. The size correction (after Kumagai and Oba) uses a static permittivity of 5.6 to 7.9 by axis.", "VASP then ran HSE06 on four of the defect's structures and on the perfect cell, with the atoms held. Those are the states that were stable in r²SCAN or might become so, with any other spin that lay lowest in PBEsol but that neither of the two could hold, and the hybrid hasn't tested any other charge. The valence-band top is the perfect cell's highest level, moved by r²SCAN's step from its k-point to the true top, and the gap of 3.1 eV is HSE06's by our DFT code.", "Where Nb has a partly filled d or f shell, its levels are less sure, since its structures and spins come from semilocal functionals, and a hybrid too can misplace such a shell.", "Each charge's spin was chosen at a k-point that splits degenerate levels, and in PBEsol unless another came close there, so a higher one may be the true one. Only the nearest neighbours are listed, so longer bonds may be left out.", "The remaining notes are on the crystal's structure and ground state.", "r²SCAN+rVV10 puts Cu's and Ag's filled d levels too high, so such a compound's gap is typically 0.6 to 1.1 eV too narrow, and can close."], "caution": "Some of these results are doubtful; see the notes after them.", "values": {"host_band_gap_eV": 3.13, "transition_levels": [{"charges": "+1/0", "above_valence_band_eV": 1.26, "below_conduction_band_eV": 1.87}, {"charges": "0/-1", "above_valence_band_eV": 3.07, "below_conduction_band_eV": 0.06}]}, "structure": {"origin_choice": 2, "cell": {"a": 5.906, "b": 13.459, "c": 23.266}, "sites": [["Rb", "16g", 0.125, 0.125, 0.4443], ["Ag", "8a", 0.125, 0.125, 0.125], ["Nb", "8b", 0.125, 0.125, 0.625], ["S", "32h", 0.0917, 0.2737, 0.9322]], "relaxed_in": "r²SCAN+rVV10", "starting_structure": "a measured one from the Crystallography Open Database"}, "ground_state": {"method": "r²SCAN+rVV10", "program": "our DFT code", "energy_above_hull_meV_per_atom": 0, "magnetic_order": "none"}, "notes_on_the_results": {"notes": ["As the Fermi level rises through the gap, the defect's charge goes from +1 to 0, then −1. (+1/0) lies 1.26 eV above the valence-band top and 1.87 eV below the conduction-band bottom. (0/−1) lies 3.07 eV above the valence-band top and 0.06 eV below the conduction-band bottom.", "Counting from the valence-band top, the study from r²SCAN+rVV10's energies, in the same gap, has (+1/0) at 1.28 eV; (0/−1) at 2.91 eV.", "At a charge of +1, with one unpaired electron and 85% of the atoms' spin on three Nb, it has 4 S at 2.37 Å and 2 Nb at 2.95 Å, where Ag had 4 S at 2.54 Å and 2 Nb at 2.95 Å. At a charge of 0, it has 4 S at 2.38 Å and 2 Nb at 2.98 Å, where Ag had 4 S at 2.54 Å and 2 Nb at 2.95 Å. At a charge of −1, with one unpaired electron and 54% of the atoms' spin on one Nb, it has 4 S at 2.40 Å and 2 Nb at 2.99 Å, where Ag had 4 S at 2.54 Å and 2 Nb at 2.95 Å.", "The level (0/−1) lies so near the conduction-band bottom that the charge −1 may not be stable. In the study in r²SCAN, the last electron at a charge of −1 is bound hardly more deeply, if at all, than one that traps itself in the perfect crystal, which gains 0.17 eV with its self-interaction avoided. So it may belong or pass to the host, and that charge may not be stable. HSE06 often makes so wide a gap too narrow, by a few tenths of an eV or, in the widest, by over 2 eV, so levels may lie further from one edge or both than is given, and one just inside the true gap may be missed."], "on_the_method": {"known_error": "This sort of defect wasn't checked systematically, but donors' levels deeper than 0.1 eV were 0.3 eV from measured ones on average, and anion vacancies' 0.5 eV."}}, "run_times": {"this_property": ["Our DFT code, r²SCAN single point, 2 runs (16 atoms): 11 s (20 k-points) and 24 s (120 k-points) on 4 vCPUs (AMD EPYC).", "Our DFT code, r²SCAN single point with band energies (16 atoms, 20 k-points, bands at 64 k-points): 11 s on 16 vCPUs (AMD EPYC).", "Our DFT code, r²SCAN single point with band energies (16 atoms, 20 k-points, bands at 20 k-points): 22 s on 4 vCPUs (AMD EPYC).", "Our DFT code, HSE06 single point with band energies (16 atoms, 24 k-points, bands at 2 k-points): 3.4 min on 16 vCPUs (AMD EPYC).", "Our DFT code, r²SCAN single point with band energies (16 atoms, 75 k-points, bands at 4 k-points): 19 s on 4 vCPUs (AMD EPYC).", "Our DFT code, r²SCAN DFPT Γ-point phonons, permittivity and Born charges with their ground state (16 atoms, 40 k-points, further k-points of its own for the field's response): 55 s on 16 vCPUs (AMD EPYC).", "pydefect, finite-size charge corrections, 27 runs: 2 to 3 s each on 4 vCPUs, summing to 61 s.", "Its runs, timed or not, include those on the perfect crystal, and the semilocal search for the defect's structures."]}}